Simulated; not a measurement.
{"material": "amorphous Al₀.₇Ta₀.₃O₁.₈ on monolayer MoTe₂", "family": "amorphous insulators on monolayer channels", "design": {"channel": "MoTe2", "host": "Al", "guest": "Ta", "share": 0.3, "nitrogen": 0}, "what": "one periodic stack of amorphous Al₀.₇Ta₀.₃O₁.₈ and monolayer MoTe₂, with two interfaces", "formula": "Al38Mo12Ta16H8O101Te24", "method": "A stack is periodic, with one perfect trigonal prismatic sheet of 12 formula units between the two faces of a film of the insulator. The film was melted and quenched alone by the learned potential PET-MAD, with every mass set to 25 u, and four hydrogens on each face, which extra anions balance (two H₂O in an oxide). Restraints kept it within 21 Å, the anions apart, and each hydrogen on an anion near its face. That potential, with D3's dispersion, laid the sheet on the film and set the stack's height. Then r²SCAN+rVV10 relaxed its atoms for up to about eight steps at Γ, and r²SCAN at one other k-point lined up the sheet and the film's middle by the potentials at their atoms. The insulator's edges are medians over 6 cells of the glass alone, which PET-MAD quenched and r²SCAN relaxed. They are from PBE0 with 1/ε∞ of exact exchange, in one snapshot of PET-MAD's zero-point and 300 K vibrations. The sheet is cut from the 2H crystal, as r²SCAN+rVV10 relaxes that. Its edges are the free sheet's in HSE06, each moved as spin–orbit coupling moves r²SCAN's. The code is our DFT code, but for the crystal, the spin–orbit shifts and the glass's ε∞, which are VASP's.", "check_against_measurements": {"summary": "This method failed its check, against 20 barriers for holes by photoemission on MoS₂ and WS₂ of one or more layers. A change of insulator was 1.31 eV off (root mean square), where 0.5 was allowed and predicting no change gives 1.28. The values were 1.0 eV off, and the worst, one each of TiO₂ and ZnO, 2.5 eV. Three changes of channel on silica were 0.95 eV off, against 0.57. Six conduction edges by internal photoemission were from 0.4 eV too low to 1.4 eV too high. These figures are from before hydrogen was tethered to the anions in the melt. The channel's gap, which the barrier for electrons subtracts, is unchecked, as are the density, the permittivity and the bonds.", "properties": {}}, "caveats": ["The barriers rest on the dipoles of the film's faces, which the potential and the assumed amount of hydrogen set, and the standard errors leave that out. The potential feels no long-range field, and nothing keeps a film unpolarised. So a stack's barriers are for the film's middle, between faces whose own can differ by 2 eV. An insulator that is grown on a sheet may meet it quite differently, and its screening of the sheet's gap isn't included.", "A stack has a gap if r²SCAN gives it over 0.3 eV at its one k-point. The others are averaged in, and the mean is unsound if they are the majority.", "By our own rule, a cell is partly crystallised if its cations' strongest Bragg peak is over half a perfect crystal's. Glassy ones have 0.15 to 0.4 of it, and some lie between.", "The hybrid's gaps of these glasses can miss those of real films by about 2 eV either way. Silica's is 9.9 eV against a measured 8.9 (Afanas'ev and Stesmans, 2000).", "The quick quench leaves defects in some films, such as molecules of water, or silicon with under four anions."], "this_stack": {"electron_barrier_ev": 1.864, "hole_barrier_ev": 3.406, "r2scan_gap_at_one_k_point_ev": 1.514}, "mean_of_all_stacks": {"electron_barrier_ev": 1.264, "hole_barrier_ev": 4.007, "percent_with_a_gap": 100.0}, "partly_crystallised": false, "strongest_bragg_peak_of_the_cations": 0.214, "closest_pair_across_without_hydrogen": {"atoms": "Te–O", "angstrom": 2.86}, "hydrogens_on_no_anion": 0, "oxygens_with_two_or_more_hydrogens": 1, "quench_ps": 14.1, "structure_from_learned_potential": {"lattice_angstrom": [[12.271, 0.0, 0.0], [-6.135, 10.627, 0.0], [0.0, 0.0, 26.545]], "sites_fractional": [["Mo", 0.1649, 0.6545, 0.0746], ["Te", 0.8304, 0.3194, 0.0076], ["Te", 0.8298, 0.3255, 0.1396], ["Mo", 0.3316, 0.9878, 0.0757], ["Te", 0.0003, 0.6566, 0.0053], ["Te", 0.9965, 0.6536, 0.1408], ["Mo", 0.1668, 0.1548, 0.0763], ["Te", 0.831, 0.8219, 0.007], ["Te", 0.8339, 0.8216, 0.1418], ["Mo", 0.3321, 0.4889, 0.076], ["Te", 0.0008, 0.1521, 0.0094], ["Te", 0.9983, 0.1552, 0.1432], ["Mo", 0.4994, 0.8224, 0.0762], ["Te", 0.1663, 0.4878, 0.0072], ["Te", 0.1637, 0.4882, 0.1429], ["Mo", 0.4987, 0.3224, 0.0755], ["Te", 0.1671, 0.9898, 0.0073], ["Te", 0.1636, 0.9861, 0.1432], ["Mo", 0.665, 0.6554, 0.0748], ["Te", 0.3315, 0.3221, 0.0081], ["Te", 0.3329, 0.3225, 0.1437], ["Mo", 0.8318, 0.9881, 0.0759], ["Te", 0.4969, 0.6547, 0.0081], ["Te", 0.5005, 0.6563, 0.1436], ["Mo", 0.663, 0.1533, 0.075], ["Te", 0.3331, 0.8218, 0.0079], ["Te", 0.3311, 0.8204, 0.1432], ["Mo", 0.8307, 0.4916, 0.0721], ["Te", 0.4967, 0.1543, 0.0078], ["Te", 0.499, 0.1554, 0.143], ["Mo", 0.9994, 0.822, 0.0737], ["Te", 0.6612, 0.488, 0.006], ["Te", 0.6673, 0.4901, 0.1419], ["Mo", 0.9992, 0.3213, 0.0747], ["Te", 0.6651, 0.9874, 0.0079], ["Te", 0.6664, 0.9899, 0.1439], ["O", 0.0849, 0.2514, 0.4175], ["Al", 0.5451, 0.0749, 0.5329], ["O", 0.5319, 0.2686, 0.4242], ["O", 0.1632, 0.808, 0.4489], ["Ta", 0.3606, 0.6475, 0.5875], ["Al", 0.5696, 0.3531, 0.3631], ["O", 0.2439, 0.2591, 0.6091], ["Ta", 0.9693, 0.6154, 0.7667], ["O", 0.6791, 0.2032, 0.4986], ["O", 0.0061, 0.3398, 0.319], ["O", 0.0557, 0.0966, 0.4859], ["Al", 0.9276, 0.7629, 0.5947], ["O", 0.642, 0.7438, 0.705], ["O", 0.948, 0.0294, 0.5804], ["O", 0.0964, 0.5344, 0.4742], ["Al", 0.1142, 0.9244, 0.3011], ["O", 0.8487, 0.981, 0.8443], ["O", 0.2798, 0.4907, 0.6173], ["O", 0.5646, 0.497, 0.3709], ["O", 0.6511, 0.4342, 0.8219], ["O", 0.2015, 0.898, 0.3413], ["O", 0.8835, 0.4199, 0.5426], ["Al", 0.1487, 0.7584, 0.6038], ["Ta", 0.0411, 0.6362, 0.448], ["O", 0.1792, 0.3652, 0.4986], ["Al", 0.848, 0.5236, 0.3417], ["O", 0.7607, 0.6097, 0.7353], ["O", 0.4943, 0.5051, 0.755], ["O", 0.4957, 0.2046, 0.5338], ["Al", 0.6085, 0.7943, 0.6465], ["Al", 0.6062, 0.2918, 0.4832], ["Ta", 0.2241, 0.0964, 0.8459], ["O", 0.2248, 0.088, 0.2841], ["O", 0.9055, 0.5406, 0.4035], ["O", 0.8224, 0.424, 0.8853], ["O", 0.378, 0.8098, 0.3878], ["Al", 0.9438, 0.1253, 0.4497], ["Ta", 0.2203, 0.2571, 0.467], ["O", 0.136, 0.6699, 0.3788], ["Ta", 0.8687, 0.0943, 0.6162], ["Al", 0.8361, 0.2744, 0.5201], ["O", 0.2606, 0.6399, 0.3015], ["Al", 0.9392, 0.0368, 0.3347], ["O", 0.8194, 0.1665, 0.5692], ["Al", 0.6045, 0.561, 0.5824], ["O", 0.986, 0.6489, 0.6064], ["O", 0.2366, 0.6904, 0.5809], ["Al", 0.0483, 0.9168, 0.7425], ["O", 0.9396, 0.6487, 0.4993], ["O", 0.1, 0.8777, 0.5964], ["Al", 0.4144, 0.7421, 0.3344], ["O", 0.2454, 0.3047, 0.7123], ["Al", 0.9326, 0.9635, 0.5203], ["O", 0.146, 0.4592, 0.3888], ["Al", 0.2553, 0.2054, 0.3372], ["O", 0.8864, 0.0241, 0.3969], ["O", 0.2364, 0.4439, 0.7998], ["O", 0.8463, 0.2142, 0.8262], ["O", 0.7402, 0.2011, 0.7125], ["O", 0.6065, 0.3317, 0.7181], ["O", 0.0588, 0.2013, 0.7935], ["O", 0.697, 0.9671, 0.7644], ["O", 0.458, 0.5903, 0.8716], ["Al", 0.4122, 0.4881, 0.376], ["O", 0.7631, 0.5849, 0.5755], ["O", 0.0118, 0.7844, 0.2616], ["Ta", 0.7099, 0.8758, 0.4222], ["O", 0.2569, 0.1704, 0.4078], ["Al", 0.4765, 0.5905, 0.4797], ["Al", 0.8653, 0.7698, 0.288], ["O", 0.7196, 0.626, 0.8905], ["O", 0.7277, 0.9533, 0.6425], ["O", 0.1682, 0.4729, 0.7001], ["O", 0.5938, 0.5832, 0.5168], ["O", 0.8467, 0.7803, 0.6444], ["Al", 0.1183, 0.3149, 0.3544], ["O", 0.8671, 0.4584, 0.7402], ["Al", 0.4832, 0.9401, 0.4258], ["O", 0.5434, 0.0885, 0.8013], ["O", 0.7644, 0.6963, 0.4359], ["O", 0.496, 0.9723, 0.702], ["Ta", 0.234, 0.5609, 0.7572], ["O", 0.8149, 0.9715, 0.4827], ["Al", 0.2063, 0.9773, 0.6447], ["O", 0.6386, 0.8228, 0.8995], ["O", 0.8162, 0.6515, 0.3335], ["O", 0.383, 0.4488, 0.4424], ["O", 0.0174, 0.7614, 0.7309], ["O", 0.4604, 0.7902, 0.635], ["O", 0.5076, 0.4038, 0.6004], ["O", 0.6343, 0.9687, 0.3966], ["Al", 0.4923, 0.0542, 0.8637], ["O", 0.7824, 0.4002, 0.6384], ["O", 0.7183, 0.8, 0.3617], ["Al", 0.7533, 0.346, 0.6969], ["O", 0.125, 0.9709, 0.8024], ["O", 0.881, 0.8061, 0.5348], ["O", 0.7063, 0.393, 0.335], ["Al", 0.5386, 0.6659, 0.7565], ["Al", 0.2506, 0.8451, 0.3914], ["O", 0.6995, 0.4535, 0.4834], ["O", 0.9096, 0.631, 0.8277], ["Al", 0.853, 0.217, 0.2934], ["Al", 0.7001, 0.6499, 0.3738], ["Ta", 0.967, 0.149, 0.8521], ["O", 0.3896, 0.6238, 0.5225], ["O", 0.8248, 0.0542, 0.3034], ["Ta", 0.11, 0.5446, 0.3335], ["O", 0.127, 0.622, 0.7796], ["Al", 0.7757, 0.8942, 0.7881], ["O", 0.0077, 0.2278, 0.6522], ["O", 0.9695, 0.9195, 0.314], ["Al", 0.4347, 0.9251, 0.641], ["O", 0.7015, 0.161, 0.316], ["O", 0.9284, 0.2581, 0.4719], ["O", 0.4183, 0.2312, 0.3408], ["O", 0.5719, 0.7393, 0.4504], ["Al", 0.6604, 0.0055, 0.3237], ["Ta", 0.1863, 0.3335, 0.6533], ["O", 0.5349, 0.8685, 0.3021], ["O", 0.554, 0.6618, 0.607], ["Ta", 0.6201, 0.4611, 0.7568], ["O", 0.9737, 0.5492, 0.3009], ["Al", 0.3882, 0.1453, 0.4001], ["O", 0.7464, 0.7532, 0.2497], ["O", 0.4039, 0.6799, 0.7508], ["O", 0.8868, 0.2496, 0.2296], ["O", 0.1389, 0.0079, 0.6948], ["O", 0.3874, 0.008, 0.4096], ["O", 0.5177, 0.0231, 0.5933], ["Al", 0.7952, 0.7518, 0.7041], ["Al", 0.6188, 0.6745, 0.8692], ["O", 0.471, 0.9075, 0.8834], ["O", 0.6531, 0.74, 0.8058], ["O", 0.0908, 0.1667, 0.3287], ["Ta", 0.8072, 0.2659, 0.886], ["O", 0.9396, 0.2322, 0.9101], ["Al", 0.0857, 0.3937, 0.4538], ["Al", 0.8566, 0.4977, 0.5898], ["O", 0.8844, 0.8796, 0.7485], ["O", 0.4495, 0.6327, 0.3567], ["Al", 0.2184, 0.3013, 0.7762], ["O", 0.5007, 0.9572, 0.4892], ["O", 0.3031, 0.2426, 0.8095], ["O", 0.3532, 0.0704, 0.871], ["O", 0.3048, 0.2259, 0.517], ["O", 0.3435, 0.1123, 0.6233], ["O", 0.2854, 0.3643, 0.3428], ["Ta", 0.3901, 0.243, 0.5796], ["O", 0.6389, 0.1554, 0.8957], ["Ta", 0.7747, 0.6232, 0.4968], ["O", 0.1034, 0.124, 0.8822], ["O", 0.2683, 0.868, 0.6468], ["Ta", 0.6219, 0.0608, 0.7467], ["Al", 0.7735, 0.5335, 0.8636], ["H", 0.307, 0.0961, 0.2797], ["H", 0.9683, 0.3225, 0.2252], ["H", 0.0209, 0.7101, 0.2658], ["H", 0.6883, 0.778, 0.2622], ["H", 0.3893, 0.8337, 0.8815], ["H", 0.4047, 0.5019, 0.8667], ["H", 0.7192, 0.8957, 0.8902], ["H", 0.5725, 0.8475, 0.8936]]}, "structure_after_r2scan": {"lattice_angstrom": [[12.271, 0.0, 0.0], [-6.135, 10.627, 0.0], [0.0, 0.0, 26.545]], "sites_fractional": [["Mo", 0.1405, 0.6204, 0.0711], ["Te", 0.8109, 0.291, 0.0066], ["Te", 0.8097, 0.2959, 0.1357], ["Mo", 0.3114, 0.9623, 0.0719], ["Te", 0.9806, 0.6282, 0.0014], ["Te", 0.9776, 0.6255, 0.1388], ["Mo", 0.1439, 0.1217, 0.0724], ["Te", 0.8129, 0.795, 0.0053], ["Te", 0.8145, 0.791, 0.1372], ["Mo", 0.3123, 0.4634, 0.0719], ["Te", 0.9797, 0.1219, 0.0054], ["Te", 0.9804, 0.1262, 0.1412], ["Mo", 0.4833, 0.7931, 0.0721], ["Te", 0.1455, 0.4577, 0.0028], ["Te", 0.1448, 0.4589, 0.14], ["Mo", 0.4837, 0.293, 0.072], ["Te", 0.1478, 0.9613, 0.0025], ["Te", 0.1454, 0.958, 0.1405], ["Mo", 0.642, 0.6219, 0.0709], ["Te", 0.3129, 0.2926, 0.0057], ["Te", 0.3137, 0.2937, 0.1385], ["Mo", 0.8121, 0.9627, 0.0733], ["Te", 0.4784, 0.6263, 0.0034], ["Te", 0.4806, 0.6265, 0.1403], ["Mo", 0.6388, 0.1205, 0.0718], ["Te", 0.3123, 0.7919, 0.0057], ["Te", 0.3109, 0.7909, 0.1381], ["Mo", 0.811, 0.4665, 0.0692], ["Te", 0.4767, 0.1247, 0.0037], ["Te", 0.4778, 0.1253, 0.1408], ["Mo", 0.9849, 0.7939, 0.0704], ["Te", 0.6422, 0.4585, 0.0017], ["Te", 0.6474, 0.461, 0.1398], ["Mo", 0.9831, 0.2916, 0.0716], ["Te", 0.647, 0.9605, 0.0045], ["Te", 0.6451, 0.9599, 0.1417], ["O", 0.0903, 0.2586, 0.4192], ["Al", 0.5463, 0.0809, 0.5333], ["O", 0.5369, 0.2758, 0.4257], ["O", 0.1688, 0.8179, 0.4485], ["Ta", 0.3681, 0.6546, 0.5893], ["Al", 0.5754, 0.3617, 0.3649], ["O", 0.2521, 0.268, 0.6116], ["Ta", 0.9706, 0.6221, 0.7669], ["O", 0.6829, 0.2096, 0.5002], ["O", 0.0132, 0.3474, 0.3198], ["O", 0.061, 0.1043, 0.4879], ["Al", 0.931, 0.7665, 0.5952], ["O", 0.6451, 0.7452, 0.7062], ["O", 0.951, 0.0361, 0.5821], ["O", 0.0975, 0.5404, 0.475], ["Al", 0.1167, 0.9293, 0.3007], ["O", 0.8481, 0.9813, 0.8462], ["O", 0.2885, 0.4982, 0.6189], ["O", 0.5693, 0.5046, 0.3725], ["O", 0.656, 0.4393, 0.8225], ["O", 0.2007, 0.8943, 0.3393], ["O", 0.8883, 0.4259, 0.5434], ["Al", 0.1535, 0.7636, 0.6054], ["Ta", 0.0469, 0.6461, 0.4488], ["O", 0.1834, 0.3735, 0.4995], ["Al", 0.8529, 0.5348, 0.3425], ["O", 0.7728, 0.6166, 0.7367], ["O", 0.5034, 0.5076, 0.7518], ["O", 0.4983, 0.21, 0.5344], ["Al", 0.613, 0.8002, 0.649], ["Al", 0.6108, 0.2989, 0.4848], ["Ta", 0.226, 0.1017, 0.8478], ["O", 0.2293, 0.094, 0.2863], ["O", 0.9088, 0.5582, 0.405], ["O", 0.8232, 0.4268, 0.8882], ["O", 0.3833, 0.817, 0.3879], ["Al", 0.9494, 0.1327, 0.4514], ["Ta", 0.2262, 0.2663, 0.4685], ["O", 0.142, 0.6725, 0.3811], ["Ta", 0.8717, 0.1006, 0.6182], ["Al", 0.8397, 0.2796, 0.5215], ["O", 0.2668, 0.6466, 0.3023], ["Al", 0.9448, 0.0438, 0.336], ["O", 0.8237, 0.1723, 0.5704], ["Al", 0.6128, 0.5708, 0.5833], ["O", 0.9912, 0.6538, 0.608], ["O", 0.2427, 0.6967, 0.5833], ["Al", 0.0537, 0.9253, 0.7425], ["O", 0.9477, 0.6593, 0.5017], ["O", 0.1041, 0.882, 0.5968], ["Al", 0.4203, 0.7492, 0.3346], ["O", 0.2456, 0.3083, 0.7148], ["Al", 0.9367, 0.9709, 0.5221], ["O", 0.1502, 0.4655, 0.3903], ["Al", 0.2608, 0.2131, 0.3383], ["O", 0.8916, 0.0332, 0.3982], ["O", 0.2333, 0.4484, 0.8002], ["O", 0.8403, 0.2098, 0.8301], ["O", 0.7492, 0.2067, 0.7128], ["O", 0.6132, 0.3354, 0.7184], ["O", 0.056, 0.2058, 0.7953], ["O", 0.7013, 0.9701, 0.7639], ["O", 0.4664, 0.5886, 0.8536], ["Al", 0.4175, 0.4961, 0.3774], ["O", 0.7708, 0.5924, 0.5761], ["O", 0.0119, 0.7947, 0.2596], ["Ta", 0.7143, 0.8878, 0.4229], ["O", 0.2613, 0.1777, 0.4093], ["Al", 0.4848, 0.6015, 0.481], ["Al", 0.8671, 0.7802, 0.2876], ["O", 0.7215, 0.6285, 0.8914], ["O", 0.7316, 0.959, 0.6448], ["O", 0.1736, 0.4791, 0.7001], ["O", 0.603, 0.5949, 0.5178], ["O", 0.8497, 0.7827, 0.6453], ["Al", 0.1238, 0.3221, 0.3559], ["O", 0.8715, 0.4639, 0.7402], ["Al", 0.4871, 0.9489, 0.4251], ["O", 0.5515, 0.0943, 0.8026], ["O", 0.7695, 0.7015, 0.4359], ["O", 0.5036, 0.9823, 0.7028], ["Ta", 0.2369, 0.5673, 0.7577], ["O", 0.8201, 0.9801, 0.484], ["Al", 0.2105, 0.9838, 0.6447], ["O", 0.6309, 0.8198, 0.8969], ["O", 0.8164, 0.6586, 0.3319], ["O", 0.3895, 0.4585, 0.4441], ["O", 0.0252, 0.7708, 0.7317], ["O", 0.4656, 0.797, 0.6372], ["O", 0.5164, 0.4128, 0.6007], ["O", 0.6396, 0.9811, 0.3966], ["Al", 0.4933, 0.0577, 0.8645], ["O", 0.7865, 0.4044, 0.6386], ["O", 0.7233, 0.8102, 0.3635], ["Al", 0.7597, 0.3504, 0.6973], ["O", 0.1297, 0.9811, 0.8018], ["O", 0.8841, 0.813, 0.5359], ["O", 0.7131, 0.4006, 0.3381], ["Al", 0.5414, 0.666, 0.7589], ["Al", 0.2541, 0.85, 0.3906], ["O", 0.7046, 0.4603, 0.4847], ["O", 0.9137, 0.6334, 0.8289], ["Al", 0.8622, 0.2251, 0.2918], ["Al", 0.704, 0.659, 0.374], ["Ta", 0.9657, 0.151, 0.8546], ["O", 0.3962, 0.6309, 0.5241], ["O", 0.8315, 0.0619, 0.3046], ["Ta", 0.1155, 0.5503, 0.3338], ["O", 0.1279, 0.6275, 0.7788], ["Al", 0.7822, 0.9007, 0.7888], ["O", 0.013, 0.2343, 0.6533], ["O", 0.9745, 0.9256, 0.3166], ["Al", 0.4396, 0.9314, 0.6426], ["O", 0.709, 0.1702, 0.3125], ["O", 0.9324, 0.2647, 0.4731], ["O", 0.4241, 0.2403, 0.3424], ["O", 0.5778, 0.7505, 0.4517], ["Al", 0.6671, 0.0153, 0.3227], ["Ta", 0.1903, 0.341, 0.6558], ["O", 0.5414, 0.8762, 0.303], ["O", 0.5602, 0.6703, 0.6079], ["Ta", 0.6294, 0.4663, 0.757], ["O", 0.979, 0.557, 0.3032], ["Al", 0.3931, 0.154, 0.4015], ["O", 0.7497, 0.7742, 0.2516], ["O", 0.4082, 0.6819, 0.751], ["O", 0.9029, 0.2576, 0.2289], ["O", 0.1408, 0.0148, 0.6937], ["O", 0.3902, 0.0148, 0.4078], ["O", 0.5195, 0.026, 0.5933], ["Al", 0.7994, 0.7568, 0.7053], ["Al", 0.6241, 0.6775, 0.8673], ["O", 0.4669, 0.9064, 0.8804], ["O", 0.6646, 0.7451, 0.8048], ["O", 0.0964, 0.1738, 0.3306], ["Ta", 0.8053, 0.2679, 0.8905], ["O", 0.9437, 0.237, 0.9115], ["Al", 0.0894, 0.4011, 0.4548], ["Al", 0.8616, 0.5037, 0.5906], ["O", 0.8899, 0.887, 0.7481], ["O", 0.4561, 0.6408, 0.3579], ["Al", 0.2152, 0.3045, 0.7787], ["O", 0.5031, 0.9656, 0.4885], ["O", 0.3022, 0.2494, 0.8122], ["O", 0.3567, 0.0758, 0.8711], ["O", 0.3103, 0.2368, 0.519], ["O", 0.349, 0.1184, 0.6239], ["O", 0.2908, 0.3719, 0.3447], ["Ta", 0.3955, 0.2517, 0.5816], ["O", 0.6363, 0.1581, 0.898], ["Ta", 0.7819, 0.6309, 0.4967], ["O", 0.1032, 0.1254, 0.8836], ["O", 0.2729, 0.8752, 0.648], ["Ta", 0.6302, 0.068, 0.7481], ["Al", 0.7771, 0.5362, 0.8655], ["H", 0.3108, 0.1023, 0.2795], ["H", 0.9882, 0.324, 0.2243], ["H", 0.0218, 0.7208, 0.2598], ["H", 0.6908, 0.7969, 0.2651], ["H", 0.3851, 0.8435, 0.892], ["H", 0.4082, 0.5049, 0.8646], ["H", 0.7119, 0.8954, 0.89], ["H", 0.5644, 0.8437, 0.8904]]}, "definitions": "The barrier for holes is the channel's valence edge less the insulator's, and that for electrons is the insulator's conduction edge less the channel's. By our own rule, the glass's valence edge passes over one filled level for every 20 anions, which in oxides usually puts it 0.2 to 0.7 eV under the highest, and with nitrogen can put it further. Its conduction edge passes over up to as many empty levels that are spread over fewer than ten atoms.", "run_times": ["r²SCAN and HSE06 on the channel in our DFT code, 2 runs (3 to 12 atoms): 17 to 235 s each on 16 vCPUs (AMD EPYC, Intel Xeon).", "melt, quench and vibrations of the glass with PET-MAD, 6 runs (112 atoms): 2,034 to 2,178 s each on 4 vCPUs (AMD EPYC).", "r²SCAN relaxation of the glass in our DFT code, 6 runs (112 atoms): 104 to 454 s each on 16 vCPUs (AMD EPYC, Intel Xeon).", "levels of the glass in our DFT code, once with HSE06 and twice with dielectric-dependent PBE0, 6 runs (112 atoms): 170 to 621 s each on 16 vCPUs (AMD EPYC, Intel Xeon).", "melt and quench of the film with PET-MAD, 16 runs (163 atoms): 2,739 to 3,248 s each on 4 vCPUs (AMD EPYC).", "relaxation of the sheet on the film with PET-MAD and D3, 16 runs (199 atoms): 315 to 907 s each on 4 vCPUs (AMD EPYC, Intel Xeon).", "r²SCAN+rVV10 relaxation of the stack in our DFT code, 16 runs (199 atoms): 102 to 354 s each on 16 vCPUs (AMD EPYC, Intel Xeon)."]}